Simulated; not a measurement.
{"formula": "HoSeF", "space_group": "Pnma", "property": "lattice thermal conductivity", "of": {"temperature_K": 300}, "method": {"name": "the phonons' Boltzmann equation with three-phonon, four-phonon and isotope scattering, and wave-like tunnelling between branches, on forces from r²SCAN", "program": "Our DFT code, phono3py 4.13 and FourPhonon 1.3, with our own scripts for the force constants", "known_error": "In our test of r²SCAN near 300 K on 44 crystals that are bonded in three dimensions, it lay typically 13% above single crystals' measured values and 50% above polycrystals', and one in ten was off by a factor of 2."}, "notes": ["The crystal is taken as perfectly ordered, and any mixing of its elements on one kind of site, as in a solid solution, would usually lower the conductivity, and greatly if their masses differ widely.", "The conductivity is a mean over directions, for the perfect lattice as it is at 0 K, whether or not that survives to this temperature.", "The force constants were fitted to the forces in 118 randomly displaced supercells, with Born charges found by perturbation theory in our DFT code with r²SCAN.", "The strongest bonds set the cubic forces' share, which says little of a loosely held atom.", "The carriers' medians are weighted by the heat that each mode carries, and that of the free path needn't be the product of the other two. These medians follow whichever modes still carry the heat, so more scattering can raise them.", "The carriers' speed along a direction is only its part that way, and the figures that name no direction are of the mean.", "Branches are counted from the lowest at each wavevector.", "The phonons' mesh has 675 wavevectors, and a listed mode's share of the heat is that of all its equivalent wavevectors together. The modes nearest Γ also stand for the longer waves that the mesh misses, so their shares, and those of the lowest frequencies, depend on the mesh.", "Tunnelling between branches is in the conductivity, and is left out of the shares of the heat and of the medians.", "The 4f levels of Ho, which scatter phonons and hold heat in a real crystal, are left out.", "Wavevectors q are in the reciprocal axes of the conventional cell.", "Our tests of these vibrations against measurement had no crystal with a partly filled 4f shell in the core.", "The remaining notes are on the crystal's structure and ground state.", "Ho is calculated as trivalent, with its 4f electrons held in the core, so their moment and levels are left out. Its PAW file is pslibrary's, regenerated with an added f projector that was set by agreement with VASP.", "The gap in r²SCAN is usually too narrow, but the 4f levels that are left out, above all Pr's and Tb's, can really lie inside a wide gap, and make the real one narrower still."], "caution": "Some of these results are doubtful; see the notes after them.", "values": {"conductivity_W_per_m_K": 4.4, "conductivity_by_axis_W_per_m_K": {"a": 3.0, "b": 6.5, "c": 3.6}, "isotopically_pure_conductivity_W_per_m_K": 4.4, "conductivity_in_100_nm_grains_W_per_m_K": 3.2, "conductivity_by_axis_within_one_100_nm_grain_W_per_m_K": {"a": 2.1, "b": 5.0, "c": 2.4}, "frequency_below_which_heat_is_carried_in_100_nm_grains_cm-1": {"50%": 58, "90%": 144}, "percent_of_heat_by_the_lowest_three_branches_in_100_nm_grains": 50, "lattice_thermal_diffusivity_mm2_per_s": 2.4, "isochoric_heat_capacity_MJ_per_m3_K": 1.82, "heat_carriers": {"median_free_path_nm": 26, "median_speed_km_per_s": 2.0, "median_lifetime_ps": 12, "percent_of_heat_capacity_that_carries_half_the_heat": 2.1}, "heat_carriers_along_the_best_direction": {"median_speed_km_per_s": 1.7, "median_lifetime_ps": 9.9, "percent_of_heat_capacity_that_carries_half_the_heat": 2.3}, "heat_carriers_along_the_worst_direction": {"median_speed_km_per_s": 1.4, "median_lifetime_ps": 15, "percent_of_heat_capacity_that_carries_half_the_heat": 0.62}, "frequency_below_which_heat_is_carried_cm-1": {"50%": 47, "90%": 125}, "percent_of_heat_by_frequency_cm-1": {"0 to 20": 14, "20 to 40": 27, "40 to 60": 24, "60 to 80": 13, "80 to 100": 6, "100 to 120": 4, "120 to 140": 3, "140 to 160": 2, "160 to 180": 1, "over 180": 5}, "percent_of_heat_by_branch": {"1": 26, "2": 21, "3": 13, "4": 10, "5": 7, "6": 4, "7 to 36": 20}, "modes_that_carry_the_most_heat": [{"branch": 1, "at": "q = (0, 1/15, 0)", "equivalent_wavevectors": 2, "frequency_cm-1": 10, "speed_km_per_s": 1.8, "lifetime_ps": 330, "percent_of_heat": 2.0}, {"branch": 3, "at": "q = (0, 0, 1/9)", "equivalent_wavevectors": 2, "frequency_cm-1": 24, "speed_km_per_s": 4.0, "lifetime_ps": 50, "percent_of_heat": 1.7}, {"branch": 1, "at": "q = (1/5, 0, 0)", "equivalent_wavevectors": 2, "frequency_cm-1": 12, "speed_km_per_s": 1.6, "lifetime_ps": 220, "percent_of_heat": 1.5}, {"branch": 2, "at": "q = (0, 1/15, 1/9)", "equivalent_wavevectors": 4, "frequency_cm-1": 20, "speed_km_per_s": 2.4, "lifetime_ps": 70, "percent_of_heat": 1.4}, {"branch": 2, "at": "q = (1/5, 1/15, 1/9)", "equivalent_wavevectors": 8, "frequency_cm-1": 27, "speed_km_per_s": 2.7, "lifetime_ps": 29, "percent_of_heat": 1.4}, {"branch": 1, "at": "q = (1/5, 1/15, 1/9)", "equivalent_wavevectors": 8, "frequency_cm-1": 18, "speed_km_per_s": 1.9, "lifetime_ps": 57, "percent_of_heat": 1.4}, {"branch": 1, "at": "q = (0, 1/15, 1/9)", "equivalent_wavevectors": 4, "frequency_cm-1": 17, "speed_km_per_s": 2.1, "lifetime_ps": 82, "percent_of_heat": 1.3}, {"branch": 4, "at": "q = (1/5, 0, 1/9)", "equivalent_wavevectors": 4, "frequency_cm-1": 39, "speed_km_per_s": 4.2, "lifetime_ps": 19, "percent_of_heat": 1.3}], "heat_capacity_weighted_anharmonic_linewidth_percent_of_frequency": 2.5, "cubic_forces_at_classical_thermal_displacements_percent_of_harmonic": 18, "four_phonon_percent_of_heat_carrying_phonons_scattering": 14, "tunnelling_percent_of_conductivity": 4}, "structure": {"cell": {"a": 9.878, "b": 4.067, "c": 6.273}, "sites": [["Ho", "4c", 0.0781, 0.25, 0.2326], ["Se", "4c", 0.3339, 0.25, 0.0343], ["F", "4c", 0.4673, 0.25, 0.5913]], "relaxed_in": "r²SCAN", "starting_structure": "a calculated one from the Materials Project"}, "ground_state": {"method": "r²SCAN", "program": "our DFT code", "energy_above_hull_meV_per_atom": 0, "magnetic_order_without_4f_moments": "none"}, "notes_on_the_results": {"notes": ["The conductivity would be 25% higher without four-phonon scattering, and 2% lower in the relaxation-time approximation.", "Our own correction for the longest sound waves, which phono3py's mesh samples poorly, gives 9% of the conductivity.", "The grains' walls are taken to scatter every phonon. The conductivity in grains includes 0.18 W/(m K) of tunnelling, which was calculated again with the walls' scattering added to the modes' widths. The values by axis within one grain include tunnelling.", "Tunnelling isn't calculated again for the mean values without four-phonon scattering and with one isotope of each element, but is held at 0.17 W/(m K).", "By the fitted force constants, the lowest optical mode at Γ is 36 cm⁻¹, moving the atoms mostly along b, with 74% of its kinetic energy on Ho and 19% on Se; and the lowest mode of the waves that double the cell, at q = (1/2, 0, 0), is 26 cm⁻¹, moving the atoms mostly along b, with 68% of its kinetic energy on Ho and 25% on Se. Under 40 cm⁻¹ the fit can be off by tens of cm⁻¹, and can hide a weak instability. A mode can be low because its atoms are heavy, so these shares needn't show which atom is held most loosely.", "A separate calculation of its harmonic spectrum, by frozen waves, found no imaginary mode at its own wavevectors.", "The remaining notes are on the crystal's structure and ground state.", "Learned potentials relaxed some other structures of this formula and put them higher, and DFT didn't calculate them, so one may still be lower."]}, "run_times": {"this_property": ["Drawing of randomly displaced supercells: 2 s on 4 vCPUs (AMD EPYC).", "Our DFT code, r²SCAN single point, 48 runs: from 8 s (60 atoms, 4 k-points) to 23 s (48 atoms, 2×2×2 k-mesh) on 16 vCPUs (AMD EPYC), summing to 11 min.", "Our DFT code, r²SCAN single point, 74 runs: from 15 s (36 atoms, 4 k-points) to 41 s (60 atoms, 3 k-points) on 4 vCPUs (AMD EPYC), summing to 35 min.", "Our DFT code, r²SCAN DFPT permittivity and Born charges with their ground state (12 atoms, 36 k-points, 384-point k-mesh for the field's response in a reduced basis): 1.9 min on 16 vCPUs (AMD EPYC).", "phono3py and FourPhonon, phonon Boltzmann transport with three-phonon scattering and randomly sampled four-phonon processes, after a fit of force constants to given forces (12 atoms, 675 three-phonon q-points): 3.0 min on 16 vCPUs (AMD EPYC).", "Together these used 6.7 vCPU-hours."]}}